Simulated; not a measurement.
{"formula": "Na2Pb3PaSe6", "space_group": "C2/m", "property": "band gap", "method": {"name": "HSE06, without phonons or spin–orbit coupling", "program": "dft", "known_error": "We have no test on such magnets, and in our tests on four magnetic dioxides of actinides HSE06 missed the measured gap by 0.3 eV on average."}, "notes": ["Spin–orbit coupling, which is left out, may narrow this gap.", "In our tests on 186 insulators with lead, it took 0.3 eV off the gap in the median, and up to 1.4.", "HSE06 with spin–orbit coupling isn't set up here for magnets.", "Coordinates of k are in the reciprocal axes of the conventional cell.", "The remaining notes are on the crystal's structure and ground state.", "Few compounds of Pa have been made, so a missing competing phase is likelier than usual.", "A partly filled 5f shell has several states in r²SCAN, and a calculation can end in one that is up to 0.1 eV per atom above the lowest, with another gap and another ranking of the magnetic orders.", "r²SCAN puts the filled 5f levels of protactinium too high and the empty ones too low, so the real gap may be much wider than r²SCAN's.", "The ground state's two gaps alone don't show whether spin–orbit coupling has inverted the bands.", "r²SCAN+rVV10 can choose the wrong magnetic order, or give one to a crystal that really has none."], "caution": "The crystal's structure or ground state is in some doubt; see the notes after the results.", "structure": {"cell": {"a": 7.378, "b": 12.741, "c": 7.456, "beta": 108.88}, "sites": [["Na", "4g", 0, 0.1673, 0], ["Pb", "2c", 0, 0, 0.5], ["Pb", "4h", 0, 0.3341, 0.5], ["Pa", "2b", 0, 0.5, 0], ["Se", "4i", 0.2635, 0, 0.2442], ["Se", "8j", 0.2375, 0.3417, 0.2335]], "relaxed_in": "r²SCAN+rVV10", "starting_structure": "a calculated one from the Alexandria database"}, "values": {"band_gap_eV": 2.24, "gap_type": "direct", "valence_top_at": "zone-boundary point k = (0, 0, 0.5)", "conduction_bottom_at": "zone-boundary point k = (0, 0, 0.5)", "least_direct_gap_eV": 2.24, "band_gap_with_spin_orbit_eV": null}, "ground_state": {"method": "r²SCAN+rVV10", "program": "dft", "energy_above_hull_meV_per_atom": 11, "band_gap_eV": 0.85, "band_gap_with_spin_orbit_eV": 0.47, "magnetic_order": "ferromagnetic", "kind_of_order_is_decided_in_this_method": false}, "notes_on_the_results": {"notes": ["Both edges belong to the majority spin.", "The remaining notes are on the crystal's structure and ground state.", "The ground state's moments on protactinium are the spins alone, without the orbital moments that spin–orbit coupling brings. The real moments on protactinium, and their order, may be quite different, or they may vanish.", "The magnetic order is undecided, since the lowest states are too close to rank with confidence. The spins lie 7.4 Å or more apart and hardly couple, so they would be paramagnetic at all but the lowest temperatures.", "The gap depends on the order: in r²SCAN+rVV10 and on the same k-points, another state, with opposed spins and no net moment, has a gap that is 0.11 eV wider."]}, "run_times": {"this_property": ["HSE06 single point with band energies, 2 runs (12 atoms, 3×3×3 k-mesh, bands at 10 k-points, spin-polarised): 6.5 to 8.0 min each on 16 vCPUs (Intel Xeon).", "PBEsol+U single point, 2 runs (12 atoms, 8 k-points, spin-polarised): 20 to 23 s each on 4 vCPUs (Intel Xeon).", "PBEsol+U search for the lowest filling of the orbitals (12 atoms, 8 k-points, spin-polarised, light settings): 18 s on 4 vCPUs (Intel Xeon).", "Together these used 3.9 vCPU-hours."]}}